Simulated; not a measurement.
{"what": "Modifying a surface, as before an etch: added F, on bare Cu(110)", "coverage": "12 F atoms in the cell, which is 16.7 per nm², or 3/2 for each (1×1) cell of the unreconstructed face", "series": "The coverage changes, through 1, 2, 4, 6, 8, 12 and 16 in the cell.", "method": "Plane-wave PAW DFT in our DFT code, with a smooth cutoff centred on 570 eV, a Γ-centred 3×5 mesh, a dipole correction, and Gaussian smearing of 0.2 eV, extrapolated to zero. Slabs and gases were relaxed in r²SCAN+rVV10. RPBE and rev-vdW-DF2 are single points on the r²SCAN+rVV10 structures and lattice, and of those only rev-vdW-DF2 has dispersion. The cell keeps the untreated lattice, so a modified layer can be strained. Energies have no zero-point, thermal or spin–orbit terms, and none is a barrier. Each slab's energy had a search for lower electronic states, spin-polarised ones included. Each gas is the lowest of a few shapes, in each functional's own lowest spin, which needn't be the measured ground state.", "starting_surface": "Cu₆₄, over 71.7 Å². The slab was cut from the bulk crystal, with 8 atomic layers. The lowest 3 are held at the bulk's places.", "search": "Basin hopping with short anneals, on the learned potentials PET-MAD-XS and PET-MAD-S (1.6), which have no spin, tried 13,546 structures, with the added atoms on the surface, in its bonds and beneath it. From the lowest, 400 more were tried on another learned potential. The lowest structures with other added elements were also tried here, first on a learned potential. The surface's own atoms could move, but none was added or lost. A structure didn't count if a molecule had come off, if two like added atoms had bonded, if one lay among the held atoms, or if it stood over 6 Å above the starting top. DFT calculated 20 of them and relaxed 12, with PET-MAD-S choosing the optimiser's steps. DFT ranked them without spin, apart from the few that had a search for lower states, and then tried 17 of the others again with spin. The lowest in this cell needn't be the real surface's form, nor one that it can reach.", "known_errors": "This kind's check against measurements passed for structures, and missed for energies and levels. In r²SCAN+rVV10, 25 bond lengths of adatoms on metals, Si and Ge were off by a mean 1.3% (0.03 Å), and the commonest site was right in all 30 layers, though for I on Ni(100) the lowest structure was a rebuilt one, and not the measured overlayer. It overbound H, O, Cl and I on metals by a mean 12% of the bond to the free atom (0.41 eV in 14 cases, against a mark of 8%), and by 28% in the four with a halogen. On those 14, rev-vdW-DF2 erred by 12% and RPBE by 5%. They take the lowest calculated coverage, which can be below the measured one. In r²SCAN+rVV10, eight changes of a work function, ionisation energy or electron affinity were off by a mean 38% (0.51 eV, against a mark of 25%), and 11 of 12 measured signs were right. The largest error was 87% (2.6 eV), for O on diamond, where the search found a rebuilt layer that the real surface needn't have. Against nine measured enthalpies of reactions among main-group gases, the bare electronic energies were off by a mean 2% (0.16 eV) in r²SCAN+rVV10, 8% in RPBE, 5% in rev-vdW-DF2 and 2% in HSE06. Against four of tungsten's fluorides, which also lack spin–orbit coupling, r²SCAN+rVV10 overbound by a mean 7% (0.9 eV). Removal energies haven't been checked against measurements, and aren't etch rates. They can jump by several eV between coverages, with how well the hole heals. Of about 1,600 whose remaining atoms another calculation also reached, a fifth were over 10% lower with the rest in its lowest known form. RPBE's removal energies can be far below the others'. In one test each on Si, TiN and HfO₂, relaxing the slabs in RPBE at its own volume raised them by 1, 5 and 19% (up to 0.65 eV), which closed under a fifth of that difference. A second search, twice as hard and from another seed, ended over 0.05 eV a cell above or below the first in 3 of 78 plain overlayers, and in 33 of 76 rebuilt layers. Those 33 differed by a median 3% of the mean reaction energy (0.04 eV), and four by over 10%. On the same structures and one k-point, VASP differed from our DFT code by a mean 0.7% in both 173 reaction energies (0.01 eV) and 100 removal energies (0.03 eV). Lower structures can still have been missed. A rebuilt layer's shift of levels depends on the structure that its search ended in, which all the methods share. In 76 such layers a second search moved it by a mean 22% (0.24 eV) in r²SCAN+rVV10, and by up to 2 eV, with a change of sign. It moved 78 plain overlayers' shifts by a mean 4%, and seven of those by 0.05 to 0.5 eV.", "lowest_structure_in_r²SCAN+rVV10": "Back bonds broken in the cell: 19. Added atoms that lie beneath a neighbour: 6. Atoms other than H, N, O, S and halogens that lie over 1.2 Å from the starting places that they best match: 3 Cu (up to 2.8 Å; 3 lifted by over 1.5 Å, and at most 2.2).", "reaction_energies_eV (negative is downhill)": [{"reaction": "1/2 F₂(g) → F(surface)", "mean_from_the_starting_surface": {"r²SCAN+rVV10": -3.03, "RPBE": -2.34, "rev-vdW-DF2": -2.64}, "methods_on_its_sign": "they agree", "mean_from_8_to_12_in_the_cell": {"r²SCAN+rVV10": -2.8, "RPBE": -2.07, "rev-vdW-DF2": -2.32}}, {"reaction": "F(g) → F(surface)", "mean_from_the_starting_surface": {"r²SCAN+rVV10": -3.89, "RPBE": -3.32, "rev-vdW-DF2": -3.82}, "methods_on_its_sign": "they agree"}, {"reaction": "HF(g) → F(surface) + 1/2 H₂(g)", "mean_from_the_starting_surface": {"r²SCAN+rVV10": -0.21, "RPBE": 0.35, "rev-vdW-DF2": 0.07}, "methods_on_its_sign": "they disagree"}], "taking_off_an_atom": {"about": "The energy to take one atom of the surface into the gas, alone or with ligands from within 5 Å. PET-MAD-S ranked up to 12 unlike atoms that have enough within that reach, mostly with only their own and the nearest others, and DFT relaxed what the easiest of those left behind. That had no further search, so each value is an upper bound on its reaction's energy in this cell. A lone atom was taken from a modified site. Bonds and moves are net changes, since a like atom can drop into the hole. Only these products were tried.", "from_this_surface": [{"leaves_as": "Cu(g)", "its_unpaired_electrons_in_r²SCAN+rVV10": 1, "energy_eV": {"r²SCAN+rVV10": 4.42, "RPBE": 3.02, "rev-vdW-DF2": 3.79}, "methods_on_the_sign": "they agree", "bonds_cut": {"Cu–Cu": 6, "Cu–F": 2}, "atoms_tried": 12, "largest_move_of_the_rest_Å": 0.28}, {"leaves_as": "CuF(g)", "its_unpaired_electrons_in_r²SCAN+rVV10": 0, "energy_eV": {"r²SCAN+rVV10": 3.77, "RPBE": 1.97, "rev-vdW-DF2": 3.0}, "methods_on_the_sign": "they agree", "bonds_cut": {"Cu–Cu": 6, "Cu–F": 3}, "net_bonds_gained_by_the_rest": {"Cu–F": 1}, "its_ligands": "It had 1 of its 1 ligand already.", "atoms_tried": 12, "largest_move_of_the_rest_Å": 2.03}, {"leaves_as": "CuF₂(g)", "its_unpaired_electrons_in_r²SCAN+rVV10": 1, "energy_eV": {"r²SCAN+rVV10": 3.25, "RPBE": 1.63, "rev-vdW-DF2": 2.46}, "methods_on_the_sign": "they agree", "bonds_cut": {"Cu–F": 5}, "net_bonds_gained_by_the_rest": {"Cu–F": 1}, "its_ligands": "It had 2 of its 2 ligands already.", "atoms_tried": 12, "largest_move_of_the_rest_Å": 1.36}], "from_the_starting_surface": [{"leaves_as": "Cu(g)", "its_unpaired_electrons_in_r²SCAN+rVV10": 1, "energy_eV": {"r²SCAN+rVV10": 4.51, "RPBE": 3.31, "rev-vdW-DF2": 3.91}, "methods_on_the_sign": "they agree", "bonds_cut": {"Cu–Cu": 7}, "atoms_tried": 3, "largest_move_of_the_rest_Å": 0.06}]}, "the_modified_layer": {"about": "All in r²SCAN+rVV10, as means over each group. For the surface's own atoms, two numbers are the values before and after the modification. Bonds are judged by distance. A back bond joins two of the starting surface's atoms, other than H and terminal groups, and counts as broken once it's 25% longer or another atom has gone into it. ICOHP (more negative for a stronger covalent bond, and not a bond energy) and the bond order ICOBI come from our DFT code's own, still provisional projection, and compare only between bonds of the same elements. Bader's charges are left out where their basins are in doubt. Löwdin's depend on the projection, and show only trends.", "added_atoms": [{"atoms": "4 F, bonded to 3 Cu, with at least one of those over 0.6 Å above it", "height_over_those_Å": 0.49, "Bader_charge_e": -0.72, "Löwdin_charge_e": -0.66, "F–Cu": {"length_Å": 2.027, "range_Å": [1.89, 2.29], "ICOHP_eV": -1.25, "ICOBI": 0.13}}, {"atoms": "4 F, bonded to 2 Cu", "height_over_those_Å": 0.67, "Bader_charge_e": -0.69, "Löwdin_charge_e": -0.64, "F–Cu": {"length_Å": 1.884, "range_Å": [1.86, 1.92], "ICOHP_eV": -2.05, "ICOBI": 0.25}}, {"atoms": "2 F, bonded to 3 Cu", "height_over_those_Å": 1.05, "Bader_charge_e": -0.71, "Löwdin_charge_e": -0.66, "F–Cu": {"length_Å": 2.043, "range_Å": [1.94, 2.21], "ICOHP_eV": -1.19, "ICOBI": 0.13}}, {"atoms": "1 F, bonded to 2 Cu, with at least one of those over 0.6 Å above it", "height_over_those_Å": 0.25, "Bader_charge_e": -0.71, "Löwdin_charge_e": -0.66, "F–Cu": {"length_Å": 1.915, "range_Å": [1.85, 1.98], "ICOHP_eV": -1.85, "ICOBI": 0.22}}, {"atoms": "1 F, bonded to 4 Cu, with at least one of those over 0.6 Å above it", "height_over_those_Å": 0.01, "Bader_charge_e": -0.75, "Löwdin_charge_e": -0.69, "F–Cu": {"length_Å": 2.226, "range_Å": [2.08, 2.4], "ICOHP_eV": -0.66, "ICOBI": 0.07}}], "lowest_and_highest_added_atom_over_the_starting_top_Å": [-0.04, 2.99], "mean_distance_to_the_nearest_like_added_atom_Å": {"F": 2.65}, "the_surface's_atoms": [{"atoms": "5 Cu, bonded to 1 F of the added atoms", "rise_Å": -0.06, "Bader_charge_e": [-0.01, 0.21], "change_of_Löwdin_charge_e": 0.16, "back_bonds_an_atom": {"before": 11.0, "kept": 9.4, "broken": 1.6}, "kept_back_bonds": {"to": "Cu", "length_Å": [2.518, 2.517], "ICOHP_eV": [-0.83, -0.84], "ICOBI": [0.109, 0.119]}}, {"atoms": "5 Cu, bonded to 2 F of the added atoms", "rise_Å": 0.06, "Bader_charge_e": [-0.01, 0.46], "change_of_Löwdin_charge_e": 0.38, "back_bonds_an_atom": {"before": 7.8, "kept": 6.6, "broken": 1.2}, "kept_back_bonds": {"to": "Cu", "length_Å": [2.483, 2.522], "ICOHP_eV": [-0.89, -0.82], "ICOBI": [0.13, 0.131]}}, {"atoms": "1 Cu, bonded to 3 F of the added atoms", "rise_Å": 0.15, "Bader_charge_e": [0.0, 0.59], "change_of_Löwdin_charge_e": 0.5, "back_bonds_an_atom": {"before": 7.0, "kept": 7.0}, "kept_back_bonds": {"to": "Cu", "length_Å": [2.474, 2.643], "ICOHP_eV": [-0.93, -0.67], "ICOBI": [0.142, 0.11]}}, {"atoms": "1 lifted Cu, bonded to 4 F of the added atoms", "rise_Å": 1.85, "Bader_charge_e": [0.0, 1.37], "change_of_Löwdin_charge_e": 1.16, "size_of_the_Hirshfeld_moment_μB": [0, 0.7], "back_bonds_an_atom": {"before": 7.0, "kept": 0.0, "broken": 7.0}}, {"atoms": "2 lifted Cu, bonded to 5 F of the added atoms", "rise_Å": 2.16, "Bader_charge_e": [0.0, 1.39], "change_of_Löwdin_charge_e": 1.18, "size_of_the_Hirshfeld_moment_μB": [0, 0.72], "back_bonds_an_atom": {"before": 7.0, "kept": 0.5, "broken": 6.5}, "kept_back_bonds": {"to": "Cu", "length_Å": [2.518, 3.069], "ICOHP_eV": [-1.03, -0.03], "ICOBI": [0.161, 0.007]}}], "broken_back_bonds_in_the_cell": 19, "the_cell's_net_and_summed_absolute_moments_μB": {"after": [0.94, 2.6]}}, "levels_eV": {"work_function_before_and_after": {"r²SCAN+rVV10": [4.54, 6.35], "RPBE": [4.3, 6.15], "rev-vdW-DF2": [4.73, 6.62]}, "its_change": {"r²SCAN+rVV10": 1.81, "RPBE": 1.86, "rev-vdW-DF2": 1.9}}, "other_structures": {"others_that_r²SCAN+rVV10_relaxed_to_within_0.01_to_0.2_eV_a_cell": 3, "some_with_other_sites_or_bonds (which needn't be the next lowest)": [{"r²SCAN+rVV10_energy_above_this_one_eV_a_cell": 0.18, "added_atoms": "4 F bonded to 3 Cu, with at least one of those over 0.6 Å above it; 3 F bonded to 2 Cu; 3 F bonded to 3 Cu; 2 F bonded to 4 Cu, with at least one of those over 0.6 Å above it. Broken bonds of the surface's own: 22."}, {"r²SCAN+rVV10_energy_above_this_one_eV_a_cell": 0.28, "added_atoms": "5 F bonded to 2 Cu; 3 F bonded to 3 Cu, with at least one of those over 0.6 Å above it; 2 F bonded to 3 Cu; 2 F bonded to 4 Cu, with at least one of those over 0.6 Å above it. Broken bonds of the surface's own: 25."}, {"r²SCAN+rVV10_energy_above_this_one_eV_a_cell": 4.21, "added_atoms": "8 F bonded to 3 Cu; 4 F bonded to 2 Cu. Broken bonds of the surface's own: 0."}]}, "structure": {"about": "Relaxed in r²SCAN+rVV10, in Cartesian Å, and without its 32 deepest atoms.", "cell": [[10.07, 0.0, 0.0], [0.0, 7.121, 0.0], [0.0, 0.0, 28.0]], "added": ["F 9.47 0.27 13.72", "F 1.99 6.76 13.41", "F 1.23 2.23 13.16", "F 4.49 0.38 12.59", "F 3.61 2.91 12.29", "F 7.61 1.58 12.24", "F 9.18 3.60 12.13", "F 6.27 4.66 11.73", "F 8.88 6.03 11.48", "F 1.34 5.12 11.43", "F 0.00 1.17 10.91", "F 2.62 0.60 10.68"], "others": ["Cu 9.43 1.94 12.89", "Cu 2.82 1.24 12.88", "Cu 0.38 6.28 12.58", "Cu 7.65 3.42 10.87", "Cu 7.42 0.15 10.87", "Cu 4.99 3.50 10.82", "Cu 4.94 0.04 10.79", "Cu 2.51 3.62 10.76", "Cu 6.29 5.37 9.64", "Cu 8.82 5.33 9.58", "Cu 1.27 1.79 9.53", "Cu 6.28 1.79 9.52", "Cu 3.78 1.85 9.49", "Cu 8.80 1.78 9.48", "Cu 3.80 5.32 9.47", "Cu 1.26 5.37 9.46", "Cu 7.56 3.57 8.35", "Cu 7.55 7.10 8.33", "Cu 5.05 7.11 8.32", "Cu 10.07 3.56 8.31", "Cu 5.05 3.57 8.30", "Cu 2.50 3.56 8.29", "Cu 10.06 7.10 8.24", "Cu 2.53 7.11 8.22", "Cu 8.81 5.32 7.07", "Cu 6.30 5.33 7.05", "Cu 1.25 1.79 7.04", "Cu 8.80 1.78 7.03", "Cu 1.25 5.34 7.02", "Cu 6.30 1.78 7.02", "Cu 3.79 1.78 7.01", "Cu 3.78 5.34 7.00"]}, "run_times": ["r²SCAN+rVV10 relaxation of the starting surface in our DFT code, with other functionals' single points (64 atoms): 1,625 s on 16 vCPUs (AMD EPYC).", "r²SCAN+rVV10 relaxations of a gas in our DFT code, with other functionals' single points, 7 runs (1 to 3 atoms): 29 to 1,851 s each on 8 vCPUs (AMD EPYC, Intel Xeon).", "relaxations with the treatment undone, on the learned potential PET-MAD-S (1.6): 40 s on 32 vCPUs (AMD EPYC).", "r²SCAN+rVV10 relaxations of the surfaces that products leave behind, in our DFT code, with other functionals' single points, 2 runs (63 to 75 atoms): 877 to 19,332 s each on 32 vCPUs (AMD EPYC, Intel Xeon).", "basin hopping on the learned potentials PET-MAD-XS and PET-MAD-S (1.6), 2 runs (76 atoms): 1,470 to 1,954 s each on 16 vCPUs (AMD EPYC).", "random changes to structures, with no calculation, 2 runs: 5 s each on 4 vCPUs (AMD EPYC, Intel Xeon).", "relaxations with a learned potential, and not DFT, 3 runs (76 atoms): 4 to 36 s each on one shared H100.", "r²SCAN+rVV10 relaxations of a coverage's candidates in our DFT code, with other functionals' single points, 2 runs (76 atoms): 7,192 to 8,262 s each on 32 vCPUs (AMD EPYC)."]}